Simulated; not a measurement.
{"title": "Diffusion of Sn through ordered Ti₂CN, by Ti vacancies", "series": ["Guests in ordered Ti₂CN, on the Ti site", "Sn in conducting nitrides, on a metal's site"], "method": "Plane-wave PAW DFT in our DFT code, in a neutral periodic cell of the ideal crystal, of fixed size, at 0 K, with no zero-point energy or spin–orbit coupling. The learned potential PET-OMat-S 1.0 proposed starting structures, and gives none of the values. r²SCAN relaxed them with quicker settings: a 2×2×2 k-mesh, a smearing of 0.2 eV, coarser grids, larger cores for a host's late metals, and plane waves that fade out around 390 eV. r²SCAN's energies are single points at those structures, on a 6×6×6 mesh (interpolated from a coarser one) with that cutoff at 510 eV and a search for lower electronic and magnetic states, and are extrapolated from a smearing of 0.1 eV to none. PBEsol, RPBE and optB86b-vdW gave single points on the coarse mesh, with spin only where r²SCAN has moments and with those structures stretched to each one's own lattice, and take r²SCAN's correction for the mesh.", "search": "The potential found 28 forms and tried 110 paths between them. r²SCAN then made 16 relaxations, screened the saddles that could matter by single points, and made 21 climbing-image elastic bands, from bent starts. No saddle's vibrations were calculated. The search allows one vacancy, within 5.4 Å of the guest, and at most one host atom on a wrong site, so it leaves out clusters of vacancies. This is diffusion through the perfect lattice, while in a real film grain boundaries are often much faster.", "definitions": "The migration barrier is the highest saddle of the lowest path found on which the guest can travel without end, over the defect's lowest form. The pair has to travel as a whole, so the vacancy must also get round the guest, or leave it and come back. A binding energy is positive where the two attract. The activation energies are the highest saddle over the lone guest on its site, with and without the cost of making the vacancy, and hold at low temperature while few guests are paired. But where a vacancy costs less than the binding energy, most guests on these sites are paired in equilibrium, so the one with equilibrium vacancies counts from the pair, and equals the migration barrier. Clusters aren't allowed for. A guest that prefers another sort of site has to pay that difference too. A removed host atom joins its own pure element (hexagonal close-packed Ti; diamond; N₂ gas), so energies for different sites aren't for one equilibrium. A relaxation volume is by how much the defect would swell the crystal at a fixed shape (which the bulk modulus also assumes), and directions are on the conventional cell's three axes.", "known_errors": "Against measurements, the main method's activation energies with equilibrium vacancies, taken at a pure element's chemical potential or midway between the two and not at these records' narrower limits, were 51% off on average (2.25 eV, and at worst 101% too high, for Mo in MoSi₂) for 10 cases in TiC, ZrC, NbC, NiAl, MoSi₂, TiSi₂, CoSi₂ and TiN, and 9 were too high. That misses our mark for the values. The other functionals erred alike. The cell's size and the search's limits explain a part. The rest, which wasn't tested, is probably that real samples are off stoichiometry, and diffuse by clusters of defects or along boundaries. So diffusion in a real film may be many decades faster. The barrier wasn't checked apart from the other terms. In tests, a final mesh 1.6 times as dense moved 9 barriers by 0.01 eV on average (0.4% of their size, and 0.03 eV at most), and 21 vacancies' formation energies by 0.03 eV on average (1.4% of their size, and 0.13 eV at most). Cells of twice the size moved 14 barriers by 0.09 eV on average (3.0% of their size, and 0.39 eV at most), and 12 vacancies' formation energies by 0.07 eV on average (2.3% of their size, and 0.29 eV at most). VASP in our DFT code's place moved 7 barriers by 0.01 eV on average (0.3% of their size, and 0.02 eV at most), and 4 vacancies' formation energies by 0.01 eV on average (0.3% of their size, and 0.02 eV at most). The search can miss a lower path or form. Of 53 routes that a test searched again, twice as hard and with other potentials, 4 ended with a saddle or a resting form over 0.1 eV lower, and 2 with one that much higher, by up to 23% of the barrier. Binding energies are less sure in proportion. The denser mesh moved 7 of them by 0.03 eV on average (9% of their size, and 0.06 eV at most), and the larger cells moved 10 by 0.04 eV (10%, and 0.14 eV at most).", "host": {"name": "ordered Ti₂CN", "structure": "rock salt with C and N in the γ-LiFeO₂ order, as a model of the random alloy", "space_group": "I4_1/amd (141)", "r²SCAN lattice constants, Å": [4.272, 4.272, 8.582], "r²SCAN bulk modulus, GPa": 280, "supercell": "128 sites, at least 12.08 Å from their images", "formation energy, eV per atom": {"r²SCAN": -1.54, "PBEsol": -1.47, "RPBE": -1.24, "optB86b-vdW": -1.49}, "r²SCAN mean Bader charges, e": {"Ti": 1.83, "C": -1.9, "N": -1.76}}, "values": {"migration barrier, eV": {"r²SCAN": 4.36, "PBEsol": 4.45, "RPBE": 4.05, "optB86b-vdW": 4.34}, "vacancy's formation energy, eV": {"against pure Ti": {"r²SCAN": 5.65, "PBEsol": 6.03, "RPBE": 5.2, "optB86b-vdW": 5.8}}, "activation energy with equilibrium vacancies, eV": {"against pure Ti": {"r²SCAN": 9.7, "PBEsol": 10.17, "RPBE": 8.95, "optB86b-vdW": 9.84}}, "binding energy of the lowest pair, eV": {"r²SCAN": 0.31, "PBEsol": 0.3, "RPBE": 0.31, "optB86b-vdW": 0.3}, "activation energy at a fixed concentration of vacancies, eV": {"r²SCAN": 4.05, "PBEsol": 4.14, "RPBE": 3.75, "optB86b-vdW": 4.04}, "r²SCAN binding energy of a pair 5.22 Å apart, partly with the quicker settings, eV": 0.05, "the path's highest hop that moves the guest": {"in which": "the guest moves 2.75 Å", "its top over the lowest pair, eV": {"r²SCAN": 2.42, "PBEsol": 2.37, "RPBE": 2.13, "optB86b-vdW": 2.27}}, "directions": "That barrier is for travel in all three dimensions.", "agreement": "r²SCAN, PBEsol, RPBE and optB86b-vdW put the migration barrier from 4.05 to 4.45 eV, a spread of 9% of r²SCAN's value."}, "rates": {"about": "Each is log₁₀ of a rate in s⁻¹, as ν exp(−E/kT) with that functional's energy. ν is 7.2 THz, the frequency in a sine-shaped well of the limiting hop's r²SCAN height, length and mass. That leaves out the entropy and the number of equivalent hops, which can add two or more decades, and an error of 0.1 eV is 0.75 decades at 400 °C.", "one pair's passages over the highest saddle": {"100 °C": {"r²SCAN": -46.1, "PBEsol": -47.2, "RPBE": -41.9, "optB86b-vdW": -45.8}, "400 °C": {"r²SCAN": -19.8, "PBEsol": -20.4, "RPBE": -17.5, "optB86b-vdW": -19.6}, "800 °C": {"r²SCAN": -7.6, "PBEsol": -8.0, "RPBE": -6.2, "optB86b-vdW": -7.5}}}, "the lowest form, in r²SCAN": {"form": "The guest is on a site of Ti, 0.12 Å from its centre. Empty site: Ti (2.9 Å from the guest).", "guest's nearest atoms' distances, Å": {"C": [2.13, 2.14, 2.23], "N": [2.21, 2.21, 2.29]}, "guest's Bader charge, e": 1.97, "guest's Bader volume, Å³": 10.8, "guest's moment, μB": 0.0, "relaxation volume, Å³": 4.5, "atoms around the guest (x y z from it, Å)": "C 0.00 2.12 -0.22; C 0.00 -0.15 2.14; N 2.20 -0.08 -0.12; N -2.20 -0.08 -0.12; C 0.00 -2.23 -0.13; N 0.00 -0.08 -2.29; Ti 2.13 -0.03 2.08; Ti -2.13 -0.03 2.08; Ti 2.13 2.09 -0.11; Ti -2.13 2.09 -0.11; Ti 0.00 -2.25 2.03; Ti 0.00 2.10 -2.29; Ti 2.16 -2.24 -0.14; Ti -2.16 -2.24 -0.14; Ti 2.16 -0.07 -2.31; Ti -2.16 -0.07 -2.31; Ti 0.00 -2.24 -2.26"}, "the highest saddle, in r²SCAN": {"on a hop in which": "an atom of Ti moves 2.88 Å", "that atom's nearest atoms' distances, Å": {"N": [1.86, 2.29], "C": [1.88, 2.16]}, "guest's nearest atoms' distances, Å": {"N": [2.13, 2.27, 2.32], "C": [2.18, 2.19, 2.19]}, "guest's Bader charge, e": 1.97, "guest's Bader volume, Å³": 10.8, "guest's moment, μB": 0.0, "relaxation volume, Å³": 10.6, "atoms around the guest (x y z from it, Å)": "N -2.11 0.00 -0.28; C 0.01 -0.07 2.18; C 0.13 -2.18 -0.18; C 0.09 2.18 -0.14; N 2.27 0.01 -0.14; N 0.11 0.02 -2.31; Ti 0.02 2.18 2.01; Ti 0.24 -2.26 1.91; Ti -2.06 2.17 -0.15; Ti -2.07 -2.16 -0.22; Ti 2.25 0.03 2.06; Ti -2.06 0.01 -2.35; Ti 2.25 2.18 -0.17; Ti 2.29 -2.16 -0.21; Ti 0.11 -2.15 -2.30; Ti 0.09 2.18 -2.30; Ti 2.25 0.02 -2.32"}, "path": {"about": "Energies here are r²SCAN's with the quicker settings, over form A, which is the lowest with the final ones. These hops can be repeated without end, and each round advances the guest by 2.14 Å along [0 1 0] on average.", "forms": {"A": {"energy, eV": 0.0, "form": "The guest is on a site of Ti, 0.12 Å from its centre. Empty site: Ti (2.9 Å from the guest)."}, "B": {"energy, eV": 0.24, "form": "The guest is on a site of Ti, 0.01 Å from its centre. Empty site: Ti (5.2 Å from the guest)."}, "C": {"energy, eV": 0.01, "form": "The guest is on a site of Ti, 0.15 Å from its centre. Empty site: Ti (2.9 Å from the guest)."}}, "hops": [{"from": "A", "to": "B", "in which": "an atom of Ti moves 2.89 Å", "top, eV": 3.66}, {"from": "B", "to": "C", "in which": "an atom of Ti moves 2.88 Å", "top, eV": 4.3}, {"from": "C", "to": "B", "in which": "an atom of Ti moves 2.88 Å", "top, eV": 4.3}, {"from": "B", "to": "A", "in which": "an atom of Ti moves 2.89 Å", "top, eV": 3.66}, {"from": "A", "to": "A", "in which": "the guest moves 2.75 Å", "top, eV": 2.43}]}, "run_times": ["r²SCAN relaxation of the perfect supercell, in our DFT code (128 atoms): 63 s on 16 vCPUs (AMD EPYC).", "r²SCAN single points at the full cutoff, on the fine mesh with a search for lower electronic states, and on the coarse mesh, in our DFT code, 2 runs (127 to 128 atoms): 909 to 1,407 s each on 16 vCPUs (AMD EPYC).", "single points in PBEsol, RPBE, optB86b-vdW, in our DFT code, 2 runs (127 to 128 atoms): 143 to 156 s each on 8 vCPUs (AMD EPYC).", "relaxations of a reference crystal or molecule in each functional, in our DFT code, 10 runs (2 to 8 atoms): 5 to 119 s each on 8 vCPUs (AMD EPYC).", "a search for forms and paths with the learned potential PET-OMat-S 1.0, which only proposes structures (127 atoms): 789 s on 8 vCPUs (Intel Xeon).", "a stretch of the search for the lowest path, which is many r²SCAN relaxations and elastic bands, in our DFT code (127 atoms): 361 s on one H100.", "r²SCAN single points at the full cutoff, on the fine mesh with a search for lower electronic states, and on the coarse mesh, in our DFT code, 7 runs (127 to 128 atoms): 37 to 62 s each on one H100.", "single points in PBEsol, RPBE, optB86b-vdW, in our DFT code, 2 runs (127 to 128 atoms): 15 to 50 s each on one H100.", "a search for single sites' forms with the learned potential PET-OMat-S 1.0, which only proposes structures, 2 runs (127 to 128 atoms): 85 to 212 s each on 4 vCPUs (AMD EPYC, Intel Xeon).", "r²SCAN relaxations of one site, in our DFT code, 2 runs (127 to 128 atoms): 94 to 420 s each on 8 vCPUs (AMD EPYC)."]}